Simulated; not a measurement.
{"formula": "K4BeP2", "space_group": "R-3m", "property": "self-trapping of a carrier as a small polaron", "of": {"carrier": "electron"}, "method": {"name": "r²SCAN+rVV10 supercell at one k-point, searched from several distortions in PBEsol, with the carrier's self-interaction avoided by taking its energy from an orbital of the distorted, neutral cell and its forces from a run with a twentieth of it", "program": "VASP 6.6.1, with our DFT code for the permittivities", "known_error": "In 34 cases in oxides and halides, of which only three were free holes, it agreed with measurement on whether a carrier traps itself."}, "notes": ["A starting distortion around a single atom was calculated for K, and for no other element.", "The remaining notes are on the crystal's structure and ground state.", "The gap in r²SCAN+rVV10 is typically 20 to 30% too narrow, by our tests."], "values": {"trapping_energy_eV": 0.0}, "structure": {"cell": {"a": 5.529, "c": 25.056}, "sites": [["K", "6c", 0, 0, 0.2085], ["K", "6c", 0, 0, 0.3761], ["Be", "3a", 0, 0, 0], ["P", "6c", 0, 0, 0.0791]], "relaxed_in": "r²SCAN+rVV10", "starting_structure": "a measured one from the Crystallography Open Database"}, "ground_state": {"method": "r²SCAN+rVV10", "program": "our DFT code", "energy_above_hull_meV_per_atom": 0, "magnetic_order": "none"}, "notes_on_the_results": {"notes": ["The supercell has 56 atoms, and its images lie 11.1 Å apart. In that cell, at one mean-value k-point, away from Γ, VASP relaxed three starting distortions with PBEsol, in which none bound the electron, and then the likeliest of them with r²SCAN+rVV10. In r²SCAN+rVV10, at that k-point, the undistorted cell's lowest empty orbital is 66% on K and 30% on P, counting only what lies within spheres about the atoms, which would miss much of it if it is s-like.", "No self-trapped electron was found. From the likeliest starting structure it spread too far to count as localised in both functionals, even when the forces that it exerts on the atoms were artificially increased. So the trapping energy is given as 0. A large polaron, wider than the cell, isn't ruled out."]}, "run_times": {"this_property": ["Our DFT code, r²SCAN single point, 2 runs (7 atoms): 3 s (49 k-points) and 6 s (196 k-points) on 4 vCPUs (AMD EPYC).", "Our DFT code, r²SCAN single point with band energies, 2 runs (7 atoms, 49 k-points): 3 s (bands at 9 k-points) and 7 s (bands at 36 k-points) on 4 vCPUs (AMD EPYC).", "Our DFT code, r²SCAN DFPT Γ-point phonons, permittivity and Born charges with their ground state (7 atoms, 108 k-points, further k-points of its own for the field's response): 24 s on 16 vCPUs (Intel Xeon)."]}}